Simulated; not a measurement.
{"material": "an amorphous solid of 5.0% Li₂O, 95.0% GeO₂ by moles", "nominal_atomic_percent": {"Ge": 31.67, "Li": 3.33, "O": 65.0}, "how_its_cells_were_made": "The learned potential PET-MAD-S 1.6 cooled 6 melts of about 100 atoms (starting temperature 3500 to 4000 K) at 97 to 110 K/ps, with its pressure corrected to DFT's, to 45% of their starting temperature, and then to 300 K in a few ps. VASP, in r²SCAN+rVV10 without spin, then relaxed each glass's atoms and volume at 0 K. Springs kept the hot anions from pairing. So fast a quench leaves more disorder than a real glass has, and the composition may really crystallise or unmix.", "cell": "Number 5 of 6. One cell's values scatter about the glass's.", "atoms_in_the_cell": {"Ge": 32, "Li": 2, "O": 65}, "structure": {"method": "A learned potential's quench, last relaxed in r²SCAN+rVV10 by our DFT code.", "cubic_cell_side_angstrom": 11.723, "positions_angstrom": {"Ge": [[10.5, 7.8, 2.07], [6.75, 6.04, 9.43], [1.6, 8.44, 1.03], [8.49, 10.21, 3.22], [5.61, 4.85, 2.1], [4.63, 1.26, 0.42], [10.69, 6.98, 8.4], [9.51, 11.53, 7.37], [9.43, 6.05, 11.15], [5.91, 8.89, 8.39], [7.58, 0.49, 0.73], [9.84, 2.95, 6.41], [10.76, 9.95, 5.24], [10.5, 9.78, 9.68], [6.25, 6.24, 4.88], [3.18, 2.93, 2.48], [2.85, 5.47, 0.63], [3.39, 3.81, 7.21], [0.53, 4.67, 7.23], [5.2, 1.38, 6.92], [7.66, 9.57, 10.97], [4.44, 4.14, 10.23], [1.31, 10.29, 10.36], [8.38, 3.54, 1.0], [1.25, 4.41, 3.93], [9.26, 6.86, 5.63], [4.06, 11.19, 9.51], [10.09, 4.24, 3.71], [1.22, 8.33, 3.93], [7.01, 3.99, 6.98], [3.18, 6.42, 5.12], [6.69, 10.54, 5.79]], "Li": [[7.53, 7.58, 1.7], [10.46, 10.54, 0.59]], "O": [[5.69, 0.26, 5.68], [5.67, 5.32, 10.57], [7.45, 4.77, 8.47], [7.42, 11.35, 10.98], [8.58, 11.2, 1.79], [8.55, 1.91, 0.46], [2.96, 4.93, 10.68], [9.68, 11.22, 9.04], [11.66, 7.28, 3.29], [4.43, 5.89, 1.3], [9.55, 5.82, 4.25], [10.99, 10.92, 6.65], [11.57, 8.87, 1.13], [10.86, 3.68, 7.61], [3.34, 1.43, 1.6], [3.92, 2.41, 6.29], [2.11, 2.86, 3.87], [2.05, 7.73, 5.34], [9.96, 8.55, 8.43], [4.54, 3.84, 8.52], [2.3, 9.55, 11.63], [2.33, 11.32, 9.4], [3.25, 5.4, 6.52], [9.75, 10.9, 4.17], [10.72, 6.29, 10.04], [9.29, 4.35, 11.47], [2.32, 8.65, 2.61], [6.59, 2.35, 7.31], [4.45, 11.57, 11.16], [0.52, 6.3, 7.88], [2.26, 4.05, 1.47], [0.61, 4.89, 5.49], [6.57, 5.87, 3.17], [10.52, 2.91, 4.8], [8.45, 3.94, 6.02], [6.76, 4.2, 0.98], [8.0, 6.75, 10.43], [8.87, 3.63, 2.66], [9.63, 6.2, 7.19], [5.92, 4.83, 5.89], [11.61, 4.47, 2.86], [9.45, 9.35, 11.07], [8.21, 10.65, 6.6], [7.32, 9.37, 9.24], [4.76, 3.55, 2.92], [2.55, 5.6, 3.69], [4.72, 2.71, 11.18], [10.19, 8.33, 5.47], [1.68, 6.75, 0.61], [9.25, 1.47, 7.05], [1.78, 3.6, 7.83], [4.48, 9.53, 9.19], [9.04, 8.59, 2.71], [5.87, 7.13, 8.39], [0.45, 9.06, 9.44], [9.62, 6.65, 1.1], [6.99, 10.07, 4.1], [0.56, 9.86, 4.4], [4.82, 0.58, 8.42], [7.54, 7.23, 5.49], [6.06, 1.03, 1.41], [5.79, 9.35, 6.7], [11.53, 11.0, 10.87], [4.74, 7.12, 4.82], [6.91, 8.79, 0.53]]}}, "density": {"method": "The volume that VASP's r²SCAN+rVV10 gave after the learned potential's quench.", "known_error": "It was 4% from the measured density (root mean square) in 45 oxide glasses and dense films.", "g_per_cm3": 3.48}, "thermal_conductivity": {"method": "Calculated by the harmonic theory of Allen and Feldman, in r²SCAN+rVV10 without spin, by our plane-wave PAW DFT code. That relaxed the cell's atoms again at its volume, to 0.003 eV/Å, and found its force constants by perturbation theory, at 500 eV and Γ. They were interpolated to 4×4×4 wavevectors, with the long-ranged forces of the Born charges. A mode's diffusivity sums its couplings to the others by the heat flux, and we gave that sum's delta function a Gaussian's standard deviation of 1.1 meV, which is four spacings of the lower half of the modes. The modes have Bose–Einstein statistics, and the structure is frozen at every temperature. Anharmonicity, the long free paths of sound waves, any electrons' heat and a film's interfaces are left out.", "known_error": "It usually reads low, and it failed its check on films. For about 55 bulk oxide glasses at room temperature, it gave a median 0.8 of the measured value, and 0.65 to 1.1 for eight in ten. About a quarter of those were measured as diffusivities, which we multiplied by our own heat capacities. For 19 oxide and nitride films the median was 0.8 too, but that range was 0.5 to 1.6, and it predicted the changes between one laboratory's films no better than assuming none. In–Zn and In–Ga–Zn oxides read 0.45 to 0.75, and no oxide of Hf or Zr could be checked. Other temperatures are nearly unchecked, and the cold values can be much lower still, as Si₃N₄'s was at 100 K.", "at_300_k_w_per_m_k": 0.565, "along_x_y_and_z_at_300_k_w_per_m_k": [0.579, 0.597, 0.521], "by_temperature_w_per_m_k": {"100 K": 0.36, "150 K": 0.451, "200 K": 0.505, "250 K": 0.54, "300 K": 0.565, "400 K": 0.599, "500 K": 0.619, "600 K": 0.632}}, "dielectric_response": {"method": "Perturbation theory in r²SCAN+rVV10 by our DFT code, on a shifted 2×2×2 mesh, with the ions' part from the harmonic modes at Γ. One soft mode can dominate that part in a cell.", "known_error": "These weren't themselves checked against measurements. In 356 oxide cells both constants were a median 2% above those of a method in VASP, whose static constant erred by about 25% against measured oxides. That one was 1.6 to 1.8 times too high for five of nine films with much La or Zr, and only 0.4 to 0.6 of the four highest measured constants, those of Nb₂O₅, SrTa₂O₆, LaLuO₃ and a bismuth borate.", "electronic_dielectric_constant": 2.55, "static_dielectric_constant": 5.83, "mean_born_charges_e": {"Ge": 3.25, "Li": 1.06, "O": -1.63}}, "run_times": ["r²SCAN+rVV10 relaxation, perturbation theory with a field and Allen–Feldman sums in our DFT code (99 atoms): 669 s on 16 vCPUs (AMD EPYC)."]}